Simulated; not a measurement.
{"material": "amorphous Al₅₉Y₂₈Hf₁₃ oxide", "family": "amorphous high-κ oxides", "design": {"base": "Al", "second": "Hf", "second_percent": 13, "third": "Y", "third_percent": 28, "fourth": null, "fourth_percent": 0, "nitrogen": 0}, "nominal_atomic_percent": {"Al": 23.0, "Hf": 5.07, "O": 61.01, "Y": 10.92}, "method": "The learned potential PET-MAD-S 1.6 cooled 6 melts of about 100 atoms (starting temperature 3400 to 4100 K) at 75 to 90 K/ps, with its pressure corrected to DFT's, to 45% of their starting temperature, and then to 300 K in a few ps. r²SCAN+rVV10 then relaxed each glass's atoms and volume at 0 K. Springs kept the hot anions from pairing. So fast a quench leaves more disorder than a real glass has, and the composition may really crystallise or unmix. VASP then calculated the cells in r²SCAN+rVV10 at one k-point, without spin. A cell counts as relaxed if no force is over 0.15 eV/Å. A learned potential proposes how the ions follow a strain or a field, and directions in which it slides are pinned. That can leave one cell's modulus a fifth too high. The moduli are Voigt's averages, an upper bound. Neighbours are counted within 1.32 times the cation's usual distance to its three nearest anions, and their means are over the cations. The mean bond length averages each kind of bond's median. The formation energy is from the elements' crystals and molecules, whose runs had their own cutoff and k-meshes, with no correction. The electrons' responses are plain r²SCAN's. The spectrum is of independent electrons on a finer mesh, with the empty bands raised by HSE06's shift. Tauc's line is fitted where α is 30,000 to 200,000 per cm, and no gap is given where it ends well below the cells' lowest transitions. The index is at 633 nm, from ε∞ in a finite field, with that spectrum's dispersion.", "check_against_measurements": {"summary": "Against measurements on dense films and bulk glasses of oxides and oxynitrides, this method's mean error, and its root-mean-square error in a change, were: density 1% low and 5% (45 cases); Young's modulus 18% low and 21% (29 cases); index 1% high and 3% (34 cases); dielectric constant κ 3% low and 37% (76 cases); Tauc gap 13% low and 23% (31 cases, and 1 with no value). Over amorphous materials of all sorts, they were 1% high and 2% for 50 bond lengths, and 1% high and 13% for 53 coordination numbers. No formation energy or thermal conductivity was compared.", "properties": {"density": {"bar": "met", "least_change_taken_as_resolved": "12%"}, "Young's modulus": {"bar": "missed, with an error in a change of 21% (23% among films), against a bar of 11% and 64% for predicting no change", "least_change_taken_as_resolved": "26%"}, "refractive index": {"bar": "missed, with an error in a change of 4.1% among films, against a bar of 3.5% and 19% for predicting no change", "least_change_taken_as_resolved": "7%"}, "dielectric constant κ": {"bar": "missed, with an error in a change of 37% (45% among films), against a bar of 15% and 90% for predicting no change", "least_change_taken_as_resolved": "57%"}, "Tauc gap": {"bar": "missed, with an error in a change of 23%, against a bar of 9% and 39% for predicting no change", "least_change_taken_as_resolved": "26%"}, "mean bond length": {"bar": "missed, with an error in a change of 2.7% among films, against a bar of 2% and 22% for predicting no change", "least_change_taken_as_resolved": "4%"}, "mean coordination number": {"bar": "missed, with an error in a change of 13% (15% among films), against a bar of 10% and 69% for predicting no change", "least_change_taken_as_resolved": "17%"}}}, "density_g_per_cm3": {"mean": 4.775, "standard_error": 0.067, "cells": 6}, "youngs_modulus_gpa": {"mean": 130.412, "standard_error": 4.856, "cells": 6}, "refractive_index": {"mean": 1.824, "standard_error": 0.011, "cells": 4}, "static_dielectric_constant": {"mean": 13.132, "standard_error": 0.485, "cells": 4}, "tauc_gap_ev": {"mean": 5.895, "standard_error": 0.074, "cells": 4}, "mean_coordination": {"mean": 5.338, "standard_error": 0.099, "cells": 6}, "mean_bond_length_angstrom": {"mean": 2.023, "standard_error": 0.007, "cells": 6}, "formation_energy_ev_per_atom": {"mean": -3.489, "standard_error": 0.007, "cells": 6}, "reuss_lower_bound_on_youngs_modulus_gpa": 114.378, "neighbours": {"Al": {"O": {"number": 4.514, "median_distance_angstrom": 1.792}}, "Hf": {"O": {"number": 6.333, "median_distance_angstrom": 2.11}}, "O": {"Al": {"number": 1.702, "median_distance_angstrom": 1.792}, "Hf": {"number": 0.519, "median_distance_angstrom": 2.11}, "Y": {"number": 1.191, "median_distance_angstrom": 2.317}}, "Y": {"O": {"number": 6.606, "median_distance_angstrom": 2.317}}}, "spectrum": {"note": "Near and below the gap it includes the defect states that so fast a quench leaves.", "photon_energy_ev": [4.9, 5.4, 5.9, 6.4, 6.9, 7.4, 7.9, 8.4, 8.9], "epsilon_2": [0.0, 0.003, 0.052, 0.217, 0.633, 1.375, 2.238, 2.875, 3.309]}, "notes_on_the_results": {"remarks": ["HSE06's highest filled and lowest empty levels at Γ, which may be a defect's, lie 5.46, 5.20, 5.56, 5.48 eV apart in the cells. It puts the six levels on each side of the gap 1.15 eV further apart, on average, than r²SCAN does.", "Tauc's line is fitted to the cells' mean r²SCAN spectrum of independent electrons, raised by that much, where α is 30,000 to 200,000 cm⁻¹. α first reaches 10,000 cm⁻¹ at 6.00 eV and 100,000 cm⁻¹ at 6.95 eV.", "The cells' own indices are 1.810, 1.807, 1.823, 1.856, and those cells' mean density is 4.737 g/cm³."]}, "run_times": ["melt and quench on the learned potential PET-MAD-S 1.6 (with VASP's single points, to correct its pressure), 6 runs (100 atoms): 3,702 to 6,411 s each on 4 vCPUs (AMD EPYC, Intel Xeon).", "r²SCAN+rVV10 relaxation in VASP, 6 runs (100 atoms): 254 to 490 s each on 16 vCPUs (AMD EPYC, Intel Xeon).", "r²SCAN response to a field in VASP, 4 runs (100 atoms): 746 to 1,365 s each on 16 vCPUs (AMD EPYC, Intel Xeon).", "r²SCAN+rVV10 force constants in VASP, 4 runs (100 atoms): 545 to 1,267 s each on 16 vCPUs (AMD EPYC).", "r²SCAN+rVV10 elastic constants in VASP, 6 runs (100 atoms): 664 to 1,233 s each on 16 vCPUs (AMD EPYC, Intel Xeon).", "HSE06 levels in VASP, 4 runs (100 atoms): 132 to 318 s each on 16 vCPUs (AMD EPYC, Intel Xeon).", "r²SCAN optical spectrum in VASP, 4 runs (100 atoms): 378 to 874 s each on 16 vCPUs (AMD EPYC, Intel Xeon)."]}